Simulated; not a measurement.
{"material": "NbRh₃ on GaSb(001)", "family": "metallic compounds on III–V and II–VI semiconductors", "design": {"semiconductor": "GaSb", "face": "(001)", "contact": "NbRh3"}, "name": "NbRh₃ on GaSb(001)", "semiconductor": "GaSb", "semiconductor_face": "(001)", "contact": "NbRh3", "contact_structure": "relaxed from COD 1539040", "contact_space_group": "Pm-3m", "spin": "none, so any magnetic order is left out", "terminating_element": null, "segregated_element": null, "method": "Periodic cells of alternating semiconductor and contact, each with two interfaces and its own orientation of the contact, which takes the strain. The learned potential PET-MAD chose each cell's endings and arrangement. Our DFT code then relaxed all but the semiconductor's middle in r²SCAN (PAW, 480 eV). A barrier joins r²SCAN's Fermi level to the bulk's HSE06 band edges through the electrostatic potential in that middle, with spin–orbit coupling in the valence edge. It and the interface energy are means of the cell's two interfaces. The interface energy is against the bulk semiconductor and the strained contact, whose strain energy is the learned potential's, at the chemical potentials given, which are in the middle of any range that is left free, and against the pure element for any added atoms. That with no reservoir has each cell at the potentials that favour it least, of those that the two crystals allow. A relaxation has settled once its forces are under 0.12 eV/Å and the next step promises under 0.03 eV, or once they are under 0.35 eV/Å and two steps have gained under 0.03 eV.", "check_against_measurements": {"summary": "This method failed its comparison with measurements on such contacts. Against 47 published barriers of cleanly laid contacts on III–V crystals, nearly all pure metals and two on an antimony-covered face, it was 0.30 eV off (root mean square), and 0.19 eV too low on average. The difference between two contacts on one crystal was 0.22 eV off, which is worse than the 0.17 eV of predicting none, though the difference between two semiconductors under one metal did beat that. These compounds, the ordered alloys and interface energies are unchecked. So these values are this method's, and aren't known to be a real contact's.", "properties": {}}, "notes": ["every interface is clean and at 0 K; the search lets the outer 3 to 4 Å of each crystal mix, which for a reactive metal can take up most or all of the contact, as that may be only 11 Å thick", "the search is short and can miss the lowest arrangement, and the barriers have no image lowering or band bending", "the k-mesh is shifted to leave out the zone's centre, so states at a band's very edge aren't sampled; a negative barrier means that the Fermi level lies in the band, and its size is rough", "VASP supplied the band edges' small steps from the k-mesh to the true extrema, and the spin–orbit shift"], "caution": "Some of these results are doubtful; see the notes after them.", "electron_barrier_eV": 0.48, "hole_barrier_eV": 0.06, "hse06_band_gap_eV": 0.54, "interface_energy_J_per_m2": 0.31, "interface_energy_with_no_reservoir_J_per_m2": 0.71, "values_are": "means over the cells", "cells_without_a_result": 0, "barrier_standard_error_eV": 0.14, "barrier_standard_error_is": "from the 0.14 eV by which such a contact's cells usually scatter", "chemical_potentials_against_the_elements_eV": {"Ga": -0.23, "Sb": -0.23, "Nb": -1.15, "Rh": -0.38}, "cells": [{"contact_face": "(100)", "contact_strains_percent": [0.3, 0.3], "area_angstrom2": 75.2, "formula": "Ga36Nb15Rh53Sb33", "electron_barrier_eV": 0.48, "hole_barrier_eV": 0.06, "interface_energy_J_per_m2": 0.31, "k_mesh": [4, 4, 1], "largest_force_eV_per_angstrom": 0.081, "relaxation_settled": true, "thickest_mixed_layer_angstrom": 3.2, "contact_atoms": 68, "contact_atoms_over_3.6_angstrom_from_the_semiconductors": 32, "structure_from_the_learned_potential": {"lattice_angstrom": [[8.672, 0.0, 0.0], [0.0, 8.672, 0.0], [-0.79, -2.022, 37.81]], "species": ["Nb", "Nb", "Rh", "Rh", "Rh", "Nb", "Nb", "Nb", "Rh", "Rh", "Ga", "Ga", "Ga", "Rh", "Ga", "Rh", "Rh", "Rh", "Rh", "Rh", "Sb", "Sb", "Rh", "Sb", "Sb", "Sb", "Ga", "Ga", "Ga", "Ga", "Sb", "Sb", "Sb", "Sb", "Ga", "Ga", "Ga", "Ga", "Sb", "Sb", "Sb", "Sb", "Ga", "Ga", "Ga", "Ga", "Sb", "Sb", "Sb", "Sb", "Ga", "Ga", "Ga", "Ga", "Sb", "Sb", "Sb", "Sb", "Ga", "Ga", "Ga", "Ga", "Sb", "Sb", "Sb", "Sb", "Ga", "Ga", "Ga", "Ga", "Sb", "Sb", "Sb", "Sb", "Sb", "Ga", "Ga", "Rh", "Rh", "Sb", "Ga", "Sb", "Sb", "Ga", "Ga", "Ga", "Ga", "Rh", "Rh", "Rh", "Ga", "Rh", "Rh", "Rh", "Rh", "Rh", "Rh", "Nb", "Nb", "Nb", "Rh", "Rh", "Rh", "Nb", "Rh", "Rh", "Nb", "Rh", "Rh", "Rh", "Rh", "Rh", "Rh", "Rh", "Rh", "Rh", "Rh", "Nb", "Nb", "Nb", "Nb", "Nb", "Rh", "Rh", "Rh", "Rh", "Rh", "Rh", "Rh", "Rh", "Rh", "Rh", "Rh", "Rh", "Rh", "Rh", "Rh"], "cartesian_positions_angstrom": [[2.144, 4.548, -14.463], [5.715, 6.292, -14.334], [4.72, 3.732, -14.322], [6.404, 0.248, -14.292], [1.217, 2.017, -14.283], [3.776, 1.244, -14.29], [7.21, 2.812, -14.275], [0.297, 8.199, -14.254], [8.298, 5.472, -14.226], [3.068, 7.087, -14.201], [4.69, 8.13, -12.41], [0.33, 3.774, -12.401], [3.851, 5.404, -12.396], [2.918, 3.011, -12.37], [1.188, 6.5, -12.373], [2.156, 0.258, -12.34], [6.439, 4.578, -12.347], [5.501, 1.904, -12.32], [8.167, 1.257, -12.321], [7.23, 7.237, -12.267], [4.796, 3.636, -10.523], [1.365, 2.031, -10.504], [1.883, 4.974, -10.447], [7.796, 5.539, -10.338], [6.619, 0.26, -10.317], [2.306, 7.64, -9.972], [4.444, 8.588, -8.572], [0.118, 8.684, -8.553], [3.444, 4.407, -8.341], [0.678, 4.478, -8.267], [4.37, 6.482, -6.917], [4.264, 2.153, -7.001], [-0.001, 6.598, -6.83], [0.016, 2.209, -6.954], [6.504, 2.168, -5.366], [6.504, 6.504, -5.366], [2.168, 2.168, -5.366], [2.168, 6.504, -5.366], [6.504, 4.336, -3.833], [6.504, 8.672, -3.833], [2.168, 4.336, -3.833], [2.168, 8.672, -3.833], [0.0, 0.0, -2.3], [0.0, 4.336, -2.3], [4.336, 0.0, -2.3], [4.336, 4.336, -2.3], [0.0, 2.168, -0.766], [0.0, 6.504, -0.766], [4.336, 2.168, -0.766], [4.336, 6.504, -0.766], [2.168, 6.504, 0.766], [2.168, 2.168, 0.766], [6.504, 6.504, 0.766], [6.504, 2.168, 0.766], [2.168, 8.672, 2.3], [2.168, 4.336, 2.3], [6.504, 8.672, 2.3], [6.504, 4.336, 2.3], [4.336, 4.336, 3.833], [4.336, 0.0, 3.833], [0.0, 4.336, 3.833], [0.0, 0.0, 3.833], [4.336, 6.504, 5.366], [4.336, 2.168, 5.366], [0.0, 6.504, 5.366], [0.0, 2.168, 5.366], [6.471, 2.198, 6.92], [6.493, 6.519, 6.904], [2.216, 2.202, 6.907], [2.181, 6.365, 6.961], [5.913, 4.382, 8.374], [2.018, -0.023, 8.305], [6.444, 0.036, 8.466], [2.868, 4.234, 8.585], [0.173, 3.379, 9.879], [4.137, 8.454, 9.873], [8.626, 0.652, 9.893], [6.855, 4.965, 10.701], [2.461, 3.903, 11.251], [2.511, 6.459, 11.512], [4.835, 4.197, 11.815], [3.561, 1.532, 11.836], [5.63, 6.977, 11.902], [8.454, 5.986, 12.255], [0.564, 0.096, 12.227], [6.585, 0.902, 12.306], [7.548, 3.322, 12.337], [5.446, 2.624, 13.718], [6.522, 5.154, 13.779], [3.919, 6.01, 13.749], [2.983, 3.539, 13.876], [7.396, 7.761, 13.853], [1.377, 6.953, 13.876], [0.592, 4.221, 13.895], [4.742, -0.007, 13.913], [2.173, 0.939, 13.947], [8.255, 1.676, 13.986], [8.28, 5.995, 15.694], [3.061, 7.789, 15.757], [6.496, 0.837, 15.755], [7.362, 3.453, 15.765], [5.652, 6.888, 15.755], [3.917, 1.774, 15.813], [4.861, 4.345, 15.823], [2.258, 5.18, 15.812], [0.453, -0.064, 15.822], [1.278, 2.545, 15.896], [7.382, 7.77, 17.719], [3.938, 6.051, 17.738], [0.45, 4.324, 17.731], [5.67, 2.581, 17.735], [2.193, 0.835, 17.751], [8.252, 1.708, 17.735], [4.79, -0.024, 17.727], [1.323, 6.9, 17.736], [6.534, 5.183, 17.725], [3.069, 3.455, 17.747], [6.511, 0.826, 19.626], [3.058, 7.751, 19.636], [8.284, 6.06, 19.654], [4.805, 4.324, 19.65], [1.31, 2.602, 19.652], [0.443, -0.034, 19.657], [5.661, 6.91, 19.662], [2.192, 5.18, 19.668], [7.4, 3.45, 19.664], [3.934, 1.707, 19.655], [7.386, 7.776, 21.592], [3.917, 6.039, 21.607], [0.467, 4.34, 21.614], [5.683, 2.585, 21.597], [2.187, 0.826, 21.566], [8.25, 1.715, 21.591], [4.796, -0.024, 21.576], [1.321, 6.9, 21.625], [6.539, 5.176, 21.611], [3.076, 3.442, 21.586]]}, "structure_relaxed_in_r2scan": {"lattice_angstrom": [[8.672, 0.0, 0.0], [0.0, 8.672, 0.0], [-0.808, -2.036, 37.818]], "species": ["Nb", "Nb", "Rh", "Rh", "Rh", "Nb", "Nb", "Nb", "Rh", "Rh", "Ga", "Ga", "Ga", "Rh", "Ga", "Rh", "Rh", "Rh", "Rh", "Rh", "Sb", "Sb", "Rh", "Sb", "Sb", "Sb", "Ga", "Ga", "Ga", "Ga", "Sb", "Sb", "Sb", "Sb", "Ga", "Ga", "Ga", "Ga", "Sb", "Sb", "Sb", "Sb", "Ga", "Ga", "Ga", "Ga", "Sb", "Sb", "Sb", "Sb", "Ga", "Ga", "Ga", "Ga", "Sb", "Sb", "Sb", "Sb", "Ga", "Ga", "Ga", "Ga", "Sb", "Sb", "Sb", "Sb", "Ga", "Ga", "Ga", "Ga", "Sb", "Sb", "Sb", "Sb", "Sb", "Ga", "Ga", "Rh", "Rh", "Sb", "Ga", "Sb", "Sb", "Ga", "Ga", "Ga", "Ga", "Rh", "Rh", "Rh", "Ga", "Rh", "Rh", "Rh", "Rh", "Rh", "Rh", "Nb", "Nb", "Nb", "Rh", "Rh", "Rh", "Nb", "Rh", "Rh", "Nb", "Rh", "Rh", "Rh", "Rh", "Rh", "Rh", "Rh", "Rh", "Rh", "Rh", "Nb", "Nb", "Nb", "Nb", "Nb", "Rh", "Rh", "Rh", "Rh", "Rh", "Rh", "Rh", "Rh", "Rh", "Rh", "Rh", "Rh", "Rh", "Rh", "Rh"], "cartesian_positions_angstrom": [[2.145, 4.556, -14.451], [5.702, 6.301, -14.345], [4.747, 3.728, -14.343], [6.445, 0.259, -14.3], [1.246, 1.991, -14.317], [3.795, 1.255, -14.299], [7.246, 2.824, -14.292], [0.326, 8.182, -14.285], [8.267, 5.471, -14.259], [3.065, 7.119, -14.231], [4.71, 8.151, -12.427], [0.337, 3.792, -12.385], [3.857, 5.413, -12.405], [2.924, 3.008, -12.401], [1.192, 6.503, -12.376], [2.14, 0.275, -12.351], [6.434, 4.602, -12.374], [5.534, 1.954, -12.357], [8.187, 1.224, -12.35], [7.23, 7.236, -12.3], [4.755, 3.66, -10.557], [1.361, 2.057, -10.54], [1.906, 5.053, -10.428], [7.828, 5.527, -10.359], [6.598, 0.282, -10.366], [2.276, 7.687, -9.974], [4.42, 8.594, -8.55], [0.103, 8.643, -8.512], [3.444, 4.411, -8.327], [0.741, 4.458, -8.261], [4.374, 6.483, -6.906], [4.274, 2.157, -6.99], [-0.008, 6.563, -6.821], [0.002, 2.191, -6.955], [6.504, 2.168, -5.366], [6.504, 6.504, -5.366], [2.168, 2.168, -5.366], [2.168, 6.504, -5.366], [6.504, 4.336, -3.833], [6.504, 8.672, -3.833], [2.168, 4.336, -3.833], [2.168, 8.672, -3.833], [0.0, 0.0, -2.3], [0.0, 4.336, -2.3], [4.336, 0.0, -2.3], [4.336, 4.336, -2.3], [0.0, 2.168, -0.766], [0.0, 6.504, -0.766], [4.336, 2.168, -0.766], [4.336, 6.504, -0.766], [2.168, 6.504, 0.766], [2.168, 2.168, 0.766], [6.504, 6.504, 0.766], [6.504, 2.168, 0.766], [2.168, 8.672, 2.3], [2.168, 4.336, 2.3], [6.504, 8.672, 2.3], [6.504, 4.336, 2.3], [4.336, 4.336, 3.833], [4.336, 0.0, 3.833], [0.0, 4.336, 3.833], [0.0, 0.0, 3.833], [4.336, 6.504, 5.366], [4.336, 2.168, 5.366], [0.0, 6.504, 5.366], [0.0, 2.168, 5.366], [6.48, 2.2, 6.91], [6.493, 6.525, 6.913], [2.208, 2.256, 6.893], [2.176, 6.36, 6.956], [5.916, 4.37, 8.395], [2.07, 0.012, 8.25], [6.486, 0.055, 8.467], [2.866, 4.256, 8.624], [0.169, 3.438, 9.79], [4.165, 8.5, 9.834], [8.719, 0.654, 9.868], [6.841, 4.961, 10.725], [2.413, 3.958, 11.36], [2.47, 6.537, 11.496], [4.841, 4.184, 11.856], [3.624, 1.537, 11.877], [5.594, 6.966, 11.901], [8.443, 5.966, 12.282], [0.526, 0.107, 12.228], [6.599, 0.878, 12.356], [7.605, 3.301, 12.31], [5.508, 2.602, 13.738], [6.545, 5.14, 13.8], [3.91, 5.955, 13.669], [2.975, 3.496, 13.907], [7.389, 7.742, 13.879], [1.366, 6.948, 13.892], [0.581, 4.214, 13.904], [4.739, -0.045, 13.913], [2.159, 0.906, 13.922], [8.267, 1.682, 14.004], [8.294, 5.985, 15.736], [3.059, 7.777, 15.752], [6.491, 0.821, 15.779], [7.363, 3.451, 15.766], [5.638, 6.86, 15.741], [3.925, 1.753, 15.788], [4.838, 4.332, 15.857], [2.246, 5.185, 15.811], [0.451, -0.064, 15.813], [1.279, 2.523, 15.902], [7.378, 7.766, 17.721], [3.926, 6.041, 17.739], [0.452, 4.315, 17.726], [5.665, 2.569, 17.727], [2.191, 0.818, 17.736], [8.251, 1.706, 17.73], [4.78, -0.031, 17.719], [1.322, 6.897, 17.735], [6.52, 5.171, 17.726], [3.066, 3.439, 17.728], [6.512, 0.819, 19.632], [3.056, 7.748, 19.649], [8.27, 6.042, 19.654], [4.791, 4.311, 19.656], [1.313, 2.582, 19.65], [0.443, -0.048, 19.652], [5.656, 6.905, 19.654], [2.183, 5.18, 19.667], [7.393, 3.445, 19.664], [3.928, 1.697, 19.647], [7.379, 7.768, 21.581], [3.928, 6.027, 21.59], [0.468, 4.309, 21.602], [5.675, 2.571, 21.588], [2.176, 0.83, 21.569], [8.254, 1.709, 21.58], [4.792, -0.029, 21.569], [1.317, 6.882, 21.617], [6.532, 5.167, 21.607], [3.066, 3.437, 21.59]]}}], "notes_on_the_results": {"notes": ["in its cell the two crystals have mixed, so the interface isn't abrupt: the barrier there is that of the mixed layer found, and not of the contact's own crystal and face, and the interface energy includes the heat of that reaction, as far as this thin cell and short search let it go", "the search could add or remove atoms at the chemical potentials given, as if from a reservoir, and the interface energy includes what that gained; had the two crystals been their only source, with pure elements left over, the same cells would give 0.71 J/m², or less if those elements reacted in turn", "the calculated gap is 0.2 to 0.4 eV narrower than the measured one"]}, "run_times": ["structure search with the learned potential PET-MAD (137 atoms): 1,443 s on 16 vCPUs (AMD EPYC).", "r²SCAN relaxation in our DFT code (137 atoms): 187 s on 16 vCPUs (AMD EPYC).", "r²SCAN single point in our DFT code (137 atoms): 230 s on 60 vCPUs (AMD EPYC)."]}